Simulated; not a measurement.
{"formula": "RbCo2RhCl8", "space_group": "R-3", "property": "refractive index and optical absorption", "method": {"name": "r²SCAN+U+rVV10 by independent particles, moved to HSE06's gap, without excitons, local fields, phonons or spin–orbit coupling", "program": "dft", "known_error": "We have no test on magnets, and in our tests on 54 other crystals with direct gaps over 1.2 eV, it missed the refractive index measured below the gap by 3% on average."}, "notes": ["In a magnet one shift for all transitions is crude, and those within an ion's own shell, which colour many such crystals, are missing.", "The onsets share the error of HSE06's gap. In our tests on 44 magnetic insulators of 3d metals, HSE06 missed the measured gap, mostly an edge of absorption, by 0.7 eV on average, and was usually too wide.", "Coordinates of k are in the reciprocal axes of the conventional cell.", "The remaining notes are on the crystal's structure and ground state.", "In our tests on five chlorides and bromides, the gap in r²SCAN with a U was up to 1.5 eV too narrow.", "r²SCAN+U+rVV10 can choose the wrong magnetic order, or give one to a crystal that really has none."], "caution": "The crystal's structure or ground state is in some doubt; see the notes after the results.", "structure": {"cell": {"a": 6.092, "c": 26.595}, "sites": [["Rb", "3a", 0, 0, 0], ["Co", "6c", 0, 0, 0.2403], ["Rh", "3b", 0, 0, 0.5], ["Cl", "6c", 0, 0, 0.3233], ["Cl", "18f", 0.0279, 0.3264, 0.5513]], "relaxed_in": "r²SCAN+U+rVV10 (U = 2.3 eV on Co)", "starting_structure": "a calculated one from the Alexandria database"}, "values": {"refractive_index_at_long_wavelengths": 1.97, "electronic_permittivity": 3.88, "refractive_index_at_589_nm": 2.06, "refractive_index_at_589_nm_by_polarisation": {"across c": 2.06, "along c": 2.07}, "birefringence_at_long_wavelengths": 0.002, "birefringence_at_589_nm": 0.004, "abbe_number": 11, "onset_of_direct_absorption_at_1_per_μm_eV": 3.02, "onset_above_band_gap_eV": 0.02, "onset_of_direct_absorption_at_10_per_μm_eV": 3.25, "direct_absorption_at_589_nm_per_μm": 0, "efficiency_of_an_ideal_solar_cell_0.5_μm_thick_by_direct_absorption_percent": 4.3}, "ground_state": {"method": "r²SCAN+U+rVV10", "program": "dft", "energy_above_hull_meV_per_atom": 71, "magnetic_order": "ferromagnetic", "kind_of_order_is_decided_in_this_method": false}, "notes_on_the_results": {"notes": ["Every transition is moved up by 1.10 eV, which makes the least direct gap 3.01 eV, as in HSE06. That is also its band gap, to within 0.02 eV.", "The transition across r²SCAN+U+rVV10's least direct gap, at the zone-boundary point k = (0, 0.5, 1), is forbidden or nearly so: its Kane energy 2|p|²/m is under 0.01 eV. The first transition at that point whose mean Kane energy is 1 eV or more lies 1.88 eV higher.", "The polarisations' onsets lie close together: their spread, from where one reaches 1 per μm to where all do, is 0.06 eV.", "Up to 10 eV, the mean ε₂, smoothed by 0.1 eV, has peaks of 2.0 at 3.4 eV, 2.7 at 4.9 eV, 2.5 at 5.8 eV and 3.0 at 6.7 eV.", "Sunlight (AM1.5G) offers 1.9 mA/cm² above the band gap of 3.00 eV, of which a film 500 nm thick on a mirror, with no reflection at its front, absorbs 1.7. With only the radiative loss of a perfect absorber with that gap, a film's efficiency would be 4.3%.", "The remaining notes are on the crystal's structure and ground state.", "The magnetic order is undecided, since the lowest states are too close to rank with confidence."]}, "run_times": {"this_property": ["HSE06 single point with band energies (12 atoms, 32 k-points, bands at 2 k-points, spin-polarised): 52 s on 16 vCPUs (Intel Xeon).", "r²SCAN+U+rVV10 single point with independent-particle optics (12 atoms, 200 k-points, 129 bands, k·p interpolation between the k-points, spin-polarised): 62 s on 16 vCPUs (Intel Xeon).", "r²SCAN+U+rVV10 single point with independent-particle optics (12 atoms, 200 k-points, 1 k-point for the optics, 36 empty bands, spin-polarised): 39 s on 16 vCPUs (Intel Xeon).", "Together these used 41 vCPU-minutes."]}}